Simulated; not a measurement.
{"formula": "Mn6O7F5", "space_group": "Amm2", "property": "a calculation that gave no result", "of": {"calculation": "magnetocrystalline anisotropy", "settings": {"functional": "r2SCAN", "self-consistent": false}}, "method": {"name": "magnetocrystalline anisotropy, for the crystal as relaxed in r²SCAN+U (U = 1.7 eV on Mn)", "program": "dft"}, "notes": ["The remaining notes are on the crystal's structure and ground state.", "In our tests on oxides, the gap in r²SCAN with a U missed measured ones by 0.5 eV on average, and was about as often too wide as too narrow.", "r²SCAN+U can choose the wrong magnetic order, or give one to a crystal that really has none."], "caution": "The crystal's structure or ground state is in some doubt; see the notes after the results.", "structure": {"cell": {"a": 8.928, "b": 6.16, "c": 6.928}, "sites": [["Mn", "2a", 0, 0, 0], ["Mn", "2b", 0.5, 0, 0.4747], ["Mn", "4c", 0.1552, 0, 0.4679], ["Mn", "4c", 0.3319, 0, 0.9756], ["O", "2a", 0, 0, 0.2811], ["O", "4e", 0.5, 0.1974, 0.97], ["O", "8f", 0.1623, 0.196, 0.987], ["F", "2a", 0, 0, 0.7188], ["F", "4c", 0.3224, 0, 0.6567], ["F", "4c", 0.3355, 0, 0.2815]], "relaxed_in": "r²SCAN+U (U = 1.7 eV on Mn)", "starting_structure": "a calculated one from the Materials Project"}, "ground_state": {"method": "r²SCAN+U", "program": "dft", "energy_above_hull_meV_per_atom": 36, "magnetic_order": "ferrimagnetic", "kind_of_order_is_decided_in_this_method": false}, "notes_on_the_results": {"notes": ["The anisotropy is not settled, since the spins' response to spin–orbit coupling comes out unstable. An unstable response may be the method's fault, or the calculated collinear order may be no minimum.", "The remaining notes are on the crystal's structure and ground state.", "Another structure of this formula, one from the Materials Project in space group Cm, lies 10 meV per atom below the crystal.", "The magnetic order is undecided, since the runs disagree on how the lowest states rank.", "In its magnetic order, a distortion shifts atoms by up to 0.03 Å, which is averaged out in the structure that is given."]}, "run_times": {"this_calculation": ["r²SCAN single point with force-theorem magnetic anisotropy, stopped by an error, 3 runs (18 atoms, 108 k-points, spin-polarised): 54 s to 1.7 min each on 16 vCPUs, summing to 3.8 min."]}}